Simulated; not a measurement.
{"formula": "InP", "space_group": "F-43m", "property": "point defect", "of": {"defect": "Be on In's site"}, "method": {"name": "r²SCAN+rVV10 supercell at one k-point, searched from several starting structures in PBEsol, corrected for its size, and set against HSE06's band edges, with the energies of the states that are stable or nearly so from a larger supercell of 128 atoms", "program": "VASP 6.6.1, with our DFT code for the band edges and the permittivity, and pydefect 0.10.1 for the correction", "known_error": "Twenty-four acceptors' levels were 0.26 eV from measured ones on average, and mostly too deep; formation energies were 0.5 eV off for Schottky and Frenkel pairs, nearly all in halides, and a like calculation of neutral oxygen vacancies was 0.8 eV off; those tests had no larger supercell, with which 21 acceptors' error fell from 0.22 to 0.16 eV."}, "notes": ["Charges from +1 to −1 were calculated, in a supercell of 54 atoms whose images lie 12.5 Å apart. There, at one mean-value k-point, away from Γ, VASP relaxed eight defect structures with PBEsol, and then, with r²SCAN+rVV10, the best at each charge that the defect held. A relaxation stops, often at its first step in the second functional, once it is predicted to gain under 4 meV more in the first or 8 meV in the second, and that gain is counted. One that runs out of steps may have up to 50 meV left. The size correction (after Kumagai and Oba) uses a static permittivity of 12.5.", "Only the nearest neighbours are listed, so longer bonds may be left out."], "caution": "Some of these results are doubtful; see the notes after them.", "structure": {"cell": {"a": 5.886}, "sites": [["In", "4a", 0, 0, 0], ["P", "4c", 0.25, 0.25, 0.25]], "relaxed_in": "r²SCAN+rVV10", "starting_structure": "a measured one from the Crystallography Open Database"}, "values": {"host_band_gap_eV": 1.42, "stable_charges": [0, -1], "transition_levels": [{"charges": "0/-1", "above_valence_band_eV": 0.04, "below_conduction_band_eV": 1.37, "kind": "shallow acceptor"}], "formation_energy_with_fermi_level_at_valence_band_top_eV": {"0": 1.24, "-1": 1.29}, "formation_energy_with_fermi_level_in_mid_gap_eV": 0.58, "growth_for_these_energies": {"favours_the_defect": "most", "chemical_potentials_from_elements_at_0_K_eV": {"Be": -0.22, "In": -0.21}, "in_equilibrium_with": ["solid Be₃P₂ (structure by analogy)", "solid BeP₂ from the Materials Project"]}}, "measured": ["Measured on InP (F-43m): defect level above the valence band 41 meV (for Be, acceptor).", "Measured on InP (F-43m): defect level above the valence band 41 meV, or 0.041 eV (for Be, acceptor, cation site, photoluminescence).", "Measured on InP (F-43m): defect level above the valence band 41 meV, or 0.041 eV (for Be, shallow acceptor).", "Measured on InP (F-43m): defect level above the valence band 41 meV (for Be, acceptor, cation site, photoluminescence)."], "ground_state": {"method": "r²SCAN+rVV10", "program": "our DFT code", "energy_above_hull_meV_per_atom": 0, "magnetic_order": "none"}, "notes_on_the_results": {"notes": ["Aligned by the mean electrostatic potential, HSE06's valence-band top lies 0.23 eV below r²SCAN+rVV10's, and its conduction-band bottom 0.12 eV above r²SCAN+rVV10's, whose gap is 1.06 eV with the supercell's settings. Unless it is said below, a deep level stays put while those edges move, so its depth changes by that edge's shift.", "With r²SCAN+rVV10, VASP also relaxed the states that are stable or nearly so in a larger supercell, of 128 atoms whose images lie 16.6 Å apart, and corrected them likewise. That changed their energies by −0.07 eV at −1. The results include those changes, while the structures and any other state's energy are the first cell's. Counting from the valence-band top, the first cell alone gave (0/−1) shallow, about 0.045 eV from the valence-band top by a hydrogen-like model.", "The level (0/−1) is shallow: no deeper state of its hole was found by a search that began in PBEsol, and a hydrogen-like model with a calculated band mass of 0.52 free-electron masses binds it by roughly 0.045 eV.", "At a charge of −1, it has 4 P at 2.26 Å, where In had 4 P at 2.55 Å.", "With the Fermi level at the valence-band top, the formation energy is 2.05 eV at a charge of +1. By these runs that charge is never stable, and in a larger cell the defect may not keep it.", "With the Fermi level less than 0.13 eV below the conduction-band bottom its energy is below zero, so it would form until it had pushed the Fermi level back.", "The remaining notes are on the crystal's structure and ground state.", "At its size, the gap in r²SCAN+rVV10 is typically 20 to 40% too narrow, by our tests, and can be under half the real one."]}, "run_times": {"this_property": ["Our DFT code, r²SCAN single point, 2 runs (2 atoms): 2 s (6×6×6 k-mesh) and 3 s (9×9×9 k-mesh) on 4 vCPUs (Intel Xeon).", "Our DFT code, r²SCAN single point with band energies, 3 runs (2 atoms): from 4 s (7×7×7 k-mesh, bands at 4 k-points) to 7 s (6×6×6 k-mesh, bands at 45 k-points) on 4 vCPUs, summing to 17 s.", "Our DFT code, HSE06 single point with band energies (2 atoms, 7×7×7 k-mesh, bands at 2 k-points): 11 s on 16 vCPUs (AMD EPYC).", "Our DFT code, r²SCAN DFPT Γ-point phonons, permittivity and Born charges with their ground state (2 atoms, 432 k-points, 2,000-point k-mesh for the density and further k-points of its own for the field's response): 14 s on 4 vCPUs (AMD EPYC).", "pydefect, finite-size charge corrections, 8 runs: 2 to 3 s each on 4 vCPUs (Intel Xeon), summing to 19 s.", "Its runs, timed or not, include those on the perfect crystal, and any on an element, but not those behind its hull of competing phases."]}}